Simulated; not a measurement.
{"step": "CH3CH2CH2CH3* → CH3CH2CH2CH2* + H*", "face": "CoSi(100)", "about": "Part of a network of reactions for the thermal atomic layer deposition of CoSi on itself. The slab was cut from the crystal at rev-vdW-DF2's lattice (a = 4.419 Å), and is 7.5 Å thick, with its lowest 50% of atoms held and Co and Si outermost. In rev-vdW-DF2 it had the lowest surface energy, by only 1 to 3%, of 29 endings of 6 low-index faces that aren't polar, each in its smallest cell, at chemical potentials midway between those of the film's equilibria with its two neighbouring solids. In rev-vdW-DF2's tests of this slab with Cl, CO and an adatom, a finer k-mesh than the energies' moved an energy of adsorption by up to 0.008 eV (0.5%), a wider cell (where the site was the same) by 0.005 eV (0.3%), and more held layers by 0.01 eV (0.7%), where the percentages are of those energies' mean size. The clean slab has no moment in rev-vdW-DF2, but r²SCAN+rVV10 has a magnetic state that is 20 meV an atom lower, which isn't used.", "method": "Plane-wave PAW DFT in our DFT code. rev-vdW-DF2 made the structures and vibrations, from starts that learned potentials proposed, and r²SCAN+rVV10, optB88-vdW and RPBE are single points on those structures. optB88-vdW is close kin to rev-vdW-DF2, so their agreement shows little, and RPBE has no dispersion, so it binds large fragments too weakly. A star marks what is adsorbed. Each fragment is alone in its cell on a clean face, where a film that grows is crowded and rough. Energies are electronic, with no zero-point energy unless they say so. The slab is Co48Si48, with its lowest 48 atoms held, in a cell of 1.17 nm² by 25 Å, with a dipole correction. Its k-mesh is 2×2 shifted for structures and 3×3 for energies, which are extrapolated from a Gaussian smearing of 0.2 eV. Each energy had a search for lower electronic states. rev-vdW-DF2's also tested for a magnet, and the other methods have spin only where it found one. Wavenumbers are with the slab held still, so by the reduced mass the stretch of a bond to one of its atoms is too low, by up to about half where that atom is much the lighter. Reactants and products are each at their lowest found, and apart, from runs that aren't among those timed here. Free molecules and solids were relaxed in rev-vdW-DF2 too, in cells and meshes of their own, and each method has one cutoff for them and the slab. Atoms count as bonded within 1.22 times the sum of their covalent radii plus 0.1 Å, and hollows of different stacking aren't told apart.", "search": "The learned potential PET-MAD began 18 scans and 40 guesses with the bonds half made, and refined the lowest, which it also tried at 24 other places. Another learned potential climbed from 32 copies of the lowest tops. DFT tried 4 of the lowest paths, and a lower one may exist. Moves between sites and conformers are taken to be faster than the step. One calculator jumped between all these structures, which is the likely cause of any warning on its trajectory's energy.", "known_errors": ["Against 15 barriers of small molecules on Ru, Rh, Ir and NiAl, derived from measurements (three are those of functionals that match molecular beams, one of them RPBE), the mean absolute error was 0.41 eV (46% of the mean size) in rev-vdW-DF2, 0.50 (55%) in r²SCAN+rVV10, 0.35 (39%) in optB88-vdW and 0.16 (18%) in RPBE. On average rev-vdW-DF2 put the 7 from the gas 0.56 eV (77%) too low, the 5 splittings on the surface 0.29 eV (31%) too low and the 3 recombinations 0.28 eV (22%) too high. In rev-vdW-DF2, 29 differences between them of over 0.2 eV (0.87 on average) were 58% off, and 86% had the right sign. So rev-vdW-DF2 missed our pass mark (0.2 eV and 25%, with differences under 50% off and 85% right in sign). RPBE met it. Trends between faces are barely tested. No measured case had a halogen, a precursor or a large ligand, or was on Mo or a silicide.", "A random 162 steps were searched again on PET-MAD alone, about three times as hard and from another seed. In rev-vdW-DF2 its top was over 0.1 eV lower (about 14% of a typical barrier) in 24, and that much higher in 11. Only 10 of the lower ones were converged saddles that lead to the products, and those were at most 0.5 eV lower.", "As a test of the program alone, VASP made r²SCAN+rVV10 single points on the same structures for 1099 steps of smaller fragments without spin. Its barriers differed from our DFT code's by a mean 0.004 eV (0.6% of their mean size), and by at most 0.03."], "outcome": "The top is a saddle that was converged on DFT's forces, with a negative curvature along its mode. DFT relaxations from its two sides gave the structures before and after it. Those could stop at 0.05 eV/Å, so either may be a shelf and no true minimum.", "top_above_the_reactants_eV": {"rev-vdW-DF2": 0.77, "r²SCAN+rVV10": 0.76, "optB88-vdW": 0.85, "RPBE": 0.9, "range": "0.14 eV, 17% of their mean size (0.09 eV without RPBE)"}, "top_above_the_free_molecule_eV": {"rev-vdW-DF2": 0.21, "r²SCAN+rVV10": 0.12, "optB88-vdW": 0.21, "RPBE": 1.09, "range": "0.97 eV, 238% of their mean size (0.09 eV without RPBE)", "signs": "agree"}, "reaction_energy_eV": {"rev-vdW-DF2": 0.08, "r²SCAN+rVV10": -0.05, "optB88-vdW": 0.16, "RPBE": 0.43, "range": "0.48 eV, 267% of their mean size (0.21 eV without RPBE)", "signs": "differ"}, "rates": {"about": "By transition-state theory, at kT/h over the highest in free energy of the top and the two sides, with no tunnelling, diffusion or count of equivalent paths. Where two fragments meet, a constant is per site, and is to be multiplied by both coverages. The adsorbate's atoms vibrate harmonically on a rigid slab, with imaginary modes and those under 50 cm⁻¹ raised to that, which understates the entropy of what is loosely bound.", "°C": [200, 300, 400], "forward": {"rev-vdW-DF2_zero_point_change_to_the_top_eV": -0.11, "rev-vdW-DF2_prefactor_over_the_top_at_300_°C_per_s": "1.1e+12", "log10_rate_constant_per_s": {"rev-vdW-DF2": [4.9, 6.2, 7.1], "r²SCAN+rVV10": [5.1, 6.3, 7.2], "optB88-vdW": [4.1, 5.5, 6.5], "RPBE": [3.6, 5.1, 6.1], "range": [1.5, 1.2, 1.1], "range_without_RPBE": [1.0, 0.8, 0.7]}}, "backward": {"rev-vdW-DF2_zero_point_change_to_the_top_eV": 0.02, "rev-vdW-DF2_prefactor_over_the_top_at_300_°C_per_s": "3.5e+13", "log10_rate_constant_per_s": {"rev-vdW-DF2": [5.8, 7.2, 8.2], "r²SCAN+rVV10": [4.6, 6.2, 7.4], "optB88-vdW": [5.9, 7.3, 8.2], "RPBE": [8.2, 9.2, 9.9], "range": [3.6, 3.0, 2.5], "range_without_RPBE": [1.3, 1.1, 0.8]}}, "from_the_gas": {"about": "Of an ideal gas that is trapped at every collision, and then either leaves or takes this step, on 15 sites a nm².", "collisions_per_site_and_s_at_10_Pa": [11000.0, 9600.0, 8900.0], "log10_chance_per_collision": {"rev-vdW-DF2": [-5.2, -4.9, -4.6], "r²SCAN+rVV10": [-4.3, -4.1, -3.9], "optB88-vdW": [-5.2, -4.9, -4.6], "RPBE": [-14.5, -12.6, -11.2], "range": [10.2, 8.5, 7.3], "range_without_RPBE": [0.9, 0.8, 0.7]}}}, "in_rev-vdW-DF2": {"apart": {"CH3CH2CH2CH3*": "no bond to the slab", "CH3CH2CH2CH2*": "C to 1 Si", "H*": "H to 1 Co and 1 Si"}, "along_the_path": {"before": {"eV_against_the_top_on_the_structures_mesh": -0.77, "parting_C1–H4_Å": 1.13, "bonded": "no bond to the slab"}, "top": {"eV_against_the_top_on_the_structures_mesh": 0.0, "parting_C1–H4_Å": 1.73, "bonded": "C to 1 Co; H to 1 Co"}, "after": {"eV_against_the_top_on_the_structures_mesh": -0.06, "parting_C1–H4_Å": 2.15, "bonded": "C to 1 Co; H to 1 Co and 1 Si"}}, "at_the_top": {"bonds_to_the_slab_Å": {"C1–Co(s)": [2.11], "H4–Co(s)": [1.51]}, "own_bonds_Å": {"C1–C5": 1.52, "C5–C8": 1.53, "C8–C11": 1.53}, "bader_charge_e": -0.27, "bader_charges_e": {"C1": -0.15, "C5": 0.04, "C8": 0.05, "C11": 0.03}, "work_function_eV": {"clean": 4.79, "with_it": 4.5}, "d_band_centre_of_the_bonded_atoms_when_clean_eV": -1.05, "largest_move_of_a_slab_atom_Å": 0.19, "wavenumbers_cm-1": "582i 25 36 86 100 146 200 242 277 390 428 507 701 740 838 867 985 1003 1016 1048 1122 1157 1219 1269 1277 1334 1363 1404 1409 1425 1446 1450 1899 2867 2888 2909 2922 2937 2946 2985 3004 3006", "structure_Å": "C1 0.00 0.00 2.16; H2 -0.89 -0.33 2.73; H3 -0.08 1.09 2.02; H4 -0.01 -1.47 1.25; C5 1.29 -0.37 2.88; H6 2.15 -0.22 2.20; H7 1.45 0.35 3.71; C8 1.34 -1.79 3.45; H9 1.00 -2.51 2.68; H10 0.61 -1.87 4.28; C11 2.74 -2.19 3.92; H12 3.44 -2.18 3.07; H13 2.74 -3.20 4.35; H14 3.12 -1.49 4.68; Co(s) -0.14 -0.49 0.11"}}, "notes": ["In RPBE the reactant lies above the free molecule at this structure, so that method's rates here mean little.", "No barrier was sought between the gas and its adsorbed state."], "run_times": ["a search for a fragment's poses with the learned potential PET-MAD (110 atoms): 866 s on 16 vCPUs (AMD EPYC).", "a search for a step's saddles with the learned potential PET-MAD (110 atoms): 913 s on 16 vCPUs (AMD EPYC).", "rev-vdW-DF2 search for a saddle and its ends in our DFT code, with the learned potential PET-MAD choosing the steps, 2 runs (110 atoms): 513 to 1,173 s each on 16 vCPUs (AMD EPYC).", "rev-vdW-DF2 relaxation of a slab in our DFT code (96 atoms): 26 s on 16 vCPUs (AMD EPYC).", "rev-vdW-DF2 single point on a slab in our DFT code, with a search for lower electronic states, 3 runs (96 to 110 atoms): 18 to 666 s each on 16 vCPUs (AMD EPYC).", "r²SCAN+rVV10 single point on a slab in our DFT code, with a search for lower electronic states, 2 runs (96 to 110 atoms): 173 to 242 s each on 16 vCPUs (AMD EPYC).", "optB88-vdW single point on a slab in our DFT code, with a search for lower electronic states, 2 runs (96 to 110 atoms): 42 to 78 s each on 16 vCPUs (AMD EPYC).", "RPBE single point on a slab in our DFT code, with a search for lower electronic states, 2 runs (96 to 110 atoms): 36 to 70 s each on 16 vCPUs (AMD EPYC).", "searches for saddles and their ends with a learned potential, and not DFT (110 atoms): 28 s on one shared H100.", "rev-vdW-DF2 force constants of an adsorbate by finite differences in our DFT code, 3 runs (110 atoms): 643 to 714 s each on 16 vCPUs (AMD EPYC)."]}